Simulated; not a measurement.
{"material": "amorphous Ge₈₇Si₁₃ oxide", "nominal_atomic_percent": {"Ge": 29.0, "O": 66.67, "Si": 4.33}, "how_its_cells_were_made": "The learned potential PET-MAD-S 1.6 cooled 6 melts of about 100 atoms (starting temperature 3500 to 3900 K) at 77 to 85 K/ps, with its pressure corrected to DFT's, to 45% of their starting temperature, and then to 300 K in a few ps. VASP, in r²SCAN+rVV10 without spin, then relaxed each glass's atoms and volume at 0 K. Springs kept the hot anions from pairing. So fast a quench leaves more disorder than a real glass has, and the composition may really crystallise or unmix.", "cell": "Number 5 of 6. One cell's values scatter about the glass's.", "atoms_in_the_cell": {"Ge": 29, "O": 68, "Si": 5}, "structure": {"method": "A learned potential's quench, last relaxed in r²SCAN+rVV10 by our DFT code.", "cubic_cell_side_angstrom": 11.878, "positions_angstrom": {"Ge": [[3.16, 1.43, 6.03], [1.38, 5.26, 10.56], [4.0, 3.96, 4.46], [7.58, 6.88, 10.17], [10.02, 0.78, 8.68], [5.91, 8.95, 2.21], [4.07, 4.53, 9.22], [1.87, 5.92, 5.01], [7.54, 11.2, 3.89], [5.9, 9.01, 8.42], [9.98, 11.87, 5.7], [9.24, 3.39, 3.32], [9.5, 8.81, 0.21], [11.12, 7.83, 2.79], [6.41, 2.12, 4.63], [1.04, 8.95, 4.85], [10.72, 3.71, 10.11], [2.05, 7.03, 1.28], [3.88, 7.01, 7.45], [4.98, 6.03, 2.61], [9.73, 5.98, 8.22], [5.35, 10.14, 11.19], [8.53, 3.19, 0.37], [11.2, 1.12, 2.96], [7.09, 11.72, 9.1], [9.13, 0.0, 1.1], [5.82, 4.66, 11.73], [0.74, 11.68, 7.31], [2.15, 11.68, 3.66]], "O": [[7.3, 8.2, 9.07], [5.11, 8.23, 7.06], [10.19, 7.53, 8.9], [2.03, 10.37, 4.82], [9.67, 4.21, 11.4], [0.45, 8.98, 9.08], [10.76, 11.79, 1.77], [4.42, 0.9, 7.12], [2.26, 11.07, 2.05], [9.73, 6.08, 6.5], [9.48, 1.01, 7.03], [8.82, 11.58, 9.36], [6.29, 9.26, 0.52], [6.35, 0.36, 4.62], [2.36, 4.88, 9.16], [2.44, 4.65, 3.92], [8.86, 1.47, 0.2], [11.72, 9.27, 3.62], [0.31, 6.59, 10.28], [8.02, 0.17, 2.44], [10.98, 8.77, 11.19], [2.29, 5.8, 0.06], [11.67, 0.19, 8.72], [6.31, 11.49, 10.66], [10.3, 1.13, 4.45], [5.06, 2.76, 3.7], [10.03, 2.2, 9.64], [1.8, 7.49, 4.23], [8.87, 10.44, 0.15], [3.13, 6.02, 6.24], [4.84, 9.18, 9.81], [3.43, 6.75, 2.3], [2.65, 7.93, 8.27], [6.91, 9.66, 3.43], [10.56, 2.65, 2.4], [0.39, 6.88, 1.85], [8.02, 2.54, 4.23], [10.81, 4.68, 8.65], [6.98, 3.4, 11.47], [4.79, 5.96, 8.51], [8.78, 10.78, 5.07], [4.67, 3.15, 8.39], [8.56, 7.48, 11.48], [5.03, 5.39, 4.24], [0.45, 3.79, 10.81], [10.48, 6.89, 4.1], [8.36, 4.0, 1.93], [1.96, 10.5, 7.68], [6.66, 1.41, 8.52], [5.36, 4.73, 1.52], [6.19, 7.27, 2.5], [0.74, 8.46, 6.5], [2.26, 8.7, 0.8], [4.26, 9.49, 2.45], [9.76, 8.41, 1.88], [1.54, 1.21, 6.67], [6.53, 10.56, 7.91], [3.37, 3.17, 5.9], [3.41, 0.7, 4.46], [6.23, 6.22, 11.04], [11.45, 11.02, 6.13], [3.89, 10.67, 0.08], [8.23, 5.64, 9.08], [6.2, 2.7, 6.27], [0.29, 5.48, 5.6], [4.38, 4.18, 10.88], [0.96, 1.06, 3.46], [9.99, 4.37, 4.51]], "Si": [[10.61, 5.7, 5.18], [1.48, 8.95, 7.87], [11.41, 7.94, 9.88], [3.16, 9.94, 1.33], [5.5, 2.04, 7.58]]}}, "density": {"method": "The volume that VASP's r²SCAN+rVV10 gave after the learned potential's quench.", "known_error": "It was 4% from the measured density (root mean square) in 45 oxide glasses and dense films.", "g_per_cm3": 3.3}, "thermal_conductivity": {"method": "Calculated by the harmonic theory of Allen and Feldman, in r²SCAN+rVV10 without spin, by our plane-wave PAW DFT code. That relaxed the cell's atoms again at its volume, to 0.003 eV/Å, and found its force constants by perturbation theory, at 500 eV and Γ. They were interpolated to 4×4×4 wavevectors, with the long-ranged forces of the Born charges. A mode's diffusivity sums its couplings to the others by the heat flux, and we gave that sum's delta function a Gaussian's standard deviation of 1.1 meV, which is four spacings of the lower half of the modes. The modes have Bose–Einstein statistics, and the structure is frozen at every temperature. Anharmonicity, the long free paths of sound waves, any electrons' heat and a film's interfaces are left out.", "known_error": "It usually reads low, and it failed its check on films. For about 55 bulk oxide glasses at room temperature, it gave a median 0.8 of the measured value, and 0.65 to 1.1 for eight in ten. About a quarter of those were measured as diffusivities, which we multiplied by our own heat capacities. For 19 oxide and nitride films the median was 0.8 too, but that range was 0.5 to 1.6, and it predicted the changes between one laboratory's films no better than assuming none. In–Zn and In–Ga–Zn oxides read 0.45 to 0.75, and no oxide of Hf or Zr could be checked. Other temperatures are nearly unchecked, and the cold values can be much lower still, as Si₃N₄'s was at 100 K.", "at_300_k_w_per_m_k": 0.62, "along_x_y_and_z_at_300_k_w_per_m_k": [0.619, 0.612, 0.628], "by_temperature_w_per_m_k": {"100 K": 0.406, "150 K": 0.503, "200 K": 0.558, "250 K": 0.594, "300 K": 0.62, "400 K": 0.654, "500 K": 0.675, "600 K": 0.688}}, "dielectric_response": {"method": "Perturbation theory in r²SCAN+rVV10 by our DFT code, on a shifted 2×2×2 mesh, with the ions' part from the harmonic modes at Γ. One soft mode can dominate that part in a cell.", "known_error": "These weren't themselves checked against measurements. In 356 oxide cells both constants were a median 2% above those of a method in VASP, whose static constant erred by about 25% against measured oxides. That one was 1.6 to 1.8 times too high for five of nine films with much La or Zr, and only 0.4 to 0.6 of the four highest measured constants, those of Nb₂O₅, SrTa₂O₆, LaLuO₃ and a bismuth borate.", "electronic_dielectric_constant": 2.47, "static_dielectric_constant": 5.3, "mean_born_charges_e": {"Ge": 3.25, "O": -1.63, "Si": 3.36}}, "run_times": ["r²SCAN+rVV10 relaxation, perturbation theory with a field and Allen–Feldman sums in our DFT code (102 atoms): 827 s on 16 vCPUs (AMD EPYC)."]}